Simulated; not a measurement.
{"formula": "KTl2UCl8", "space_group": "P2/m", "property": "effective masses", "method": {"name": "r²SCAN+rVV10 without spin–orbit coupling or phonons, as the bare bands' conductivity masses, averaged over each edge's carriers at 300 K", "program": "The DFT code and BoltzTraP2 26.3.1"}, "notes": ["A carrier's mass is the harmonic mean over directions.", "The distance to the next band is the least at one k-point, among the states within 0.1 eV of the edge.", "A density-of-states mass is that of one band with both spins which would hold as many carriers.", "The moments are held in their order, which a real crystal may have lost at 300 K. Another order, even of nearly the same energy, can halve or double a heavy mass.", "Values are capped at 50 mₑ. A heavier mass is only rough, and the interpolation's noise can make it far too light.", "In reality an actinide's 5f bands are much changed by spin–orbit coupling and by correlation, which are left out, so the figures for any edge that is made of them are only a rough guide.", "Coordinates of k are in the reciprocal axes of the conventional cell.", "The remaining notes are on the crystal's structure and ground state.", "A partly filled 5f shell has several states in r²SCAN, and a calculation can end in one that is up to 0.1 eV per atom above the lowest, with another gap and another ranking of the magnetic orders. In our tests against measurement, r²SCAN bound uranium's fluorides and chlorides too strongly, by 0.06 to 0.24 eV per atom, and most at its highest valences.", "The ground state's moments on uranium are the spins alone, without the orbital moments that spin–orbit coupling brings. The real moments on uranium, and their order, may be quite different, or they may vanish.", "r²SCAN puts the filled 5f levels of uranium too high and the empty ones too low, so the real gap may be much wider than r²SCAN's, as it was by 1.5 to 2 eV in our tests of three dioxides.", "r²SCAN+rVV10 can choose the wrong magnetic order, or give one to a crystal that really has none."], "caution": "Some of these results are doubtful; see the notes after them.", "values": {"electron_mass_mₑ": 20, "electron_masses_by_direction_mₑ": {"at 8° from [10−1]": 13, "at 23° from the normal to the bc plane": 15, "along b": "over 50"}, "electron_density_of_states_mass_mₑ": 8.5, "effective_density_of_conduction_states_at_300_K_per_cm3": 6.3e+20, "conduction_bottom_at": "zone-boundary point k = (0.5, 0.5, −0.5)", "distance_to_the_next_conduction_band_of_its_spin_eV": 0.0, "distance_to_the_conduction_bottom_of_the_other_spin_eV": 0.3, "hole_mass_mₑ": 7.5, "hole_masses_by_direction_mₑ": {"at 2° from c": 3.1, "along b": 22, "at 2° from the normal to the bc plane": 29}, "hole_density_of_states_mass_mₑ": 6.9, "effective_density_of_valence_states_at_300_K_per_cm3": 4.6e+20, "valence_top_at": "zone-boundary point k = (0, 0.5, 0.5)", "distance_to_the_next_valence_band_of_its_spin_eV": 0.17, "distance_to_the_valence_top_of_the_other_spin_eV": 0.03}, "structure": {"cell": {"a": 5.828, "b": 9.322, "c": 7.517, "beta": 106.31}, "sites": [["K", "1a", 0, 0, 0], ["Tl", "2l", 0.5, 0.2286, 0.5], ["U", "1b", 0, 0.5, 0], ["Cl", "2m", 0.5235, 0, 0.2477], ["Cl", "2n", 0.4236, 0.5, 0.199], ["Cl", "4o", 0.067, 0.3017, 0.7856]], "relaxed_in": "r²SCAN+rVV10", "starting_structure": "a calculated one from the Alexandria database"}, "ground_state": {"method": "r²SCAN+rVV10", "program": "dft", "energy_above_hull_meV_per_atom": 65, "magnetic_order": "ferromagnetic", "kind_of_order_is_decided_in_this_method": false}, "notes_on_the_results": {"notes": ["Electrons, whose edge lies at the zone-boundary point k = (0.5, 0.5, −0.5): 12.6 mₑ at 8° from [10−1], 14.7 at 23° from the normal to the bc plane and 150 along b, with a harmonic mean of 19.5. Their density-of-states mass, that of one band with both spins which would hold as many carriers as all their valleys do, is 8.54 mₑ. At the edge's own wavevector, the next band of its spin lies 0.05 eV higher. Among the states within 0.1 eV of the edge, that vertical distance falls to zero. The other spin's edge lies about 0.30 eV higher.", "The gap of these bands, 1.14 eV, is well under HSE06's, 1.92, so their edges may be other states than the real ones, or have other shapes.", "The remaining notes are on the crystal's structure and ground state.", "The crystal's relaxation moved far from the starting structure.", "The crystal's strongest bonds, judged by their lengths, formed layers before its relaxation, and now form a three-dimensional network.", "The magnetic order is undecided, since the lowest states are too close to rank with confidence.", "The gap depends on the order: in r²SCAN+rVV10 and on the same k-points, another state, with opposed spins and no net moment, has a gap that is 0.05 eV wider."], "on_the_method": {"known_error": "We have no test on magnets or on bands as narrow as its electrons' and holes', whose masses depend strongly on the functional, and whose real carriers often hop as small polarons."}}, "run_times": {"this_property": ["r²SCAN+rVV10 single point with band energies, 4 runs (12 atoms, 96 k-points, spin-polarised): from 31 s (bands at 52 k-points) to 96 s (bands at 285 k-points) on 16 vCPUs (Intel Xeon), summing to 4.4 min.", "BoltzTraP2, band interpolation and Boltzmann transport (12 atoms, 14 bands, 297 irreducible k-points): 7 s on 4 vCPUs (AMD EPYC).", "Together these used 71 vCPU-minutes."]}}